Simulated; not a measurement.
{"material": "amorphous Hf₀.₇Ga₀.₃O₁.₁₃N₀.₄₈ on GaN", "family": "amorphous insulators on GaN and silicon carbide", "design": {"channel": "GaN", "host": "Hf", "guest": "Ga", "share": 0.3, "nitrogen": 0.3}, "what": "one periodic stack of partly crystallised Hf₀.₇Ga₀.₃O₁.₁₃N₀.₄₈ and GaN(0001), with two interfaces", "formula": "Ga133Hf30H18N143O54", "method": "Quenched from the melt with the learned potential PET-MAD, and partly relaxed in r²SCAN with the channel's inner planes held. The barriers use this stack's line-up, HSE06 edges for the channel, and dielectric-dependent PBE0 edges for the vibrating glass. The channel is two mirrored halves, whose backs are capped with hydrogen and face each other across a gap.", "check_against_measurements": {"summary": "Barriers for holes were compared with 18 photoemission values from three groups, mostly of simple oxides on GaN. A change of insulator within one group's values was 0.63 eV off, against 1.03 eV for predicting no change, but among the metal oxides alone it was hardly better than predicting no change. Barriers for electrons failed the same check (1.6 eV off, no better than no change), and oxynitrides, the interface's own dipole and the other properties are unchecked.", "properties": {"barrier for holes": {"bar": "missed, with an error in a change of 0.63 eV, where 0.5 was allowed and predicting no change gives 1.03", "least_change_taken_as_resolved": "0.65 eV"}}, "failed": {"barrier for electrons": "an error in a change of 1.63 eV, against a bar of 0.50 and 1.60 for predicting no change"}}, "known_limit": "Against 12 measured cases on GaN and SiC, ten of this method's conduction edges were within about 0.8 eV, as often high as low. MgO's was about 3 eV too low, and that of an oxide of Al and Ti 1.5 eV too high. So a change in the barrier for electrons between insulators was no better than predicting none.", "caveats": ["By our own rule, a cell is partly crystallised if its cations' strongest Bragg peak is over half a perfect crystal's. Glassy ones have 0.15 to 0.4 of it, and some lie between.", "The hybrid's gaps of these glasses can miss those of real films by about 2 eV either way. Silica's is 9.9 eV against a measured 8.9 (Afanas'ev and Stesmans, 2000), and MgO's barriers on GaN are 2.3 eV for holes and 0.1 for electrons, against a measured 1.2 and 2.8 (Supardan and colleagues, 2019)."], "against_photoemission": "This very pair wasn't compared. In the check's HfO₂ on GaN, the barrier for holes is 0.31 eV above the median of 2 series of measurements (whose values span 1.3 eV). Nitrogen moves the valence edge, and this design may miss by another amount.", "quench_ps": 13.8, "partly_crystallised": true, "strongest_bragg_peak_of_the_cations": 0.505, "barriers_ev": {"electrons": 1.015, "holes": 0.359}, "r2scan_gap_at_one_k_point_ev": 1.91, "largest_force_left_ev_angstrom": 0.179, "structure_from_learned_potential": {"lattice_angstrom": [[9.567, 5.524, 0.0], [-9.567, 5.524, 0.0], [0.0, 0.0, 44.485]], "sites_fractional": [["Ga", 0.9974, 0.5027, 0.6321], ["Ga", 0.1646, 0.8341, 0.631], ["Ga", 0.9947, 0.0003, 0.6269], ["Ga", 0.1678, 0.3388, 0.6311], ["Ga", 0.3314, 0.6687, 0.6304], ["Ga", 0.3277, 0.1652, 0.632], ["Ga", 0.4983, 0.4994, 0.63], ["Ga", 0.6598, 0.8331, 0.6285], ["Ga", 0.4981, 0.0011, 0.632], ["Ga", 0.6643, 0.3308, 0.6293], ["Ga", 0.8312, 0.6683, 0.6331], ["Ga", 0.8275, 0.1643, 0.6305], ["N", 0.1618, 0.6666, 0.6166], ["N", 0.3303, 0.0005, 0.6167], ["N", 0.1638, 0.17, 0.6164], ["N", 0.3338, 0.5023, 0.6159], ["N", 0.4951, 0.8342, 0.6157], ["N", 0.4958, 0.3299, 0.6164], ["N", 0.6659, 0.6672, 0.6167], ["N", 0.8276, 0.0001, 0.615], ["N", 0.6633, 0.1655, 0.6154], ["N", 0.8324, 0.5034, 0.6171], ["N", 0.9965, 0.8315, 0.6165], ["N", 0.9977, 0.3348, 0.618], ["Ga", 0.1658, 0.6666, 0.5726], ["Ga", 0.3333, 0.0002, 0.5729], ["Ga", 0.1675, 0.168, 0.5723], ["Ga", 0.3336, 0.5005, 0.5723], ["Ga", 0.4989, 0.8337, 0.5721], ["Ga", 0.4992, 0.3324, 0.5725], ["Ga", 0.6671, 0.6665, 0.5725], ["Ga", 0.8322, 0.0004, 0.5715], ["Ga", 0.6658, 0.166, 0.5721], ["Ga", 0.8338, 0.501, 0.5728], ["Ga", 0.9995, 0.8319, 0.5724], ["Ga", 0.9998, 0.3337, 0.573], ["N", 0.0, 0.5, 0.558], ["N", 0.1667, 0.8333, 0.558], ["N", 0.0, 0.0, 0.558], ["N", 0.1667, 0.3333, 0.558], ["N", 0.3333, 0.6667, 0.558], ["N", 0.3333, 0.1667, 0.558], ["N", 0.5, 0.5, 0.558], ["N", 0.6667, 0.8333, 0.558], ["N", 0.5, 0.0, 0.558], ["N", 0.6667, 0.3333, 0.558], ["N", 0.8333, 0.6667, 0.558], ["N", 0.8333, 0.1667, 0.558], ["Ga", 0.0, 0.5, 0.514], ["Ga", 0.1667, 0.8333, 0.514], ["Ga", 0.0, 0.0, 0.514], ["Ga", 0.1667, 0.3333, 0.514], ["Ga", 0.3333, 0.6667, 0.514], ["Ga", 0.3333, 0.1667, 0.514], ["Ga", 0.5, 0.5, 0.514], ["Ga", 0.6667, 0.8333, 0.514], ["Ga", 0.5, 0.0, 0.514], ["Ga", 0.6667, 0.3333, 0.514], ["Ga", 0.8333, 0.6667, 0.514], ["Ga", 0.8333, 0.1667, 0.514], ["N", 0.1667, 0.6667, 0.4996], ["N", 0.3333, 1.0, 0.4996], ["N", 0.1667, 0.1667, 0.4996], ["N", 0.3333, 0.5, 0.4996], ["N", 0.5, 0.8333, 0.4996], ["N", 0.5, 0.3333, 0.4996], ["N", 0.6667, 0.6667, 0.4996], ["N", 0.8333, 1.0, 0.4996], ["N", 0.6667, 0.1667, 0.4996], ["N", 0.8333, 0.5, 0.4996], ["N", 0.0, 0.8333, 0.4996], ["N", 1.0, 0.3333, 0.4996], ["Ga", 0.1667, 0.6667, 0.4556], ["Ga", 0.3333, 1.0, 0.4556], ["Ga", 0.1667, 0.1667, 0.4556], ["Ga", 0.3333, 0.5, 0.4556], ["Ga", 0.5, 0.8333, 0.4556], ["Ga", 0.5, 0.3333, 0.4556], ["Ga", 0.6667, 0.6667, 0.4556], ["Ga", 0.8333, 1.0, 0.4556], ["Ga", 0.6667, 0.1667, 0.4556], ["Ga", 0.8333, 0.5, 0.4556], ["Ga", 0.0, 0.8333, 0.4556], ["Ga", 1.0, 0.3333, 0.4556], ["N", 0.0, 0.5, 0.4412], ["N", 0.1667, 0.8333, 0.4412], ["N", 0.0, 0.0, 0.4412], ["N", 0.1667, 0.3333, 0.4412], ["N", 0.3333, 0.6667, 0.4412], ["N", 0.3333, 0.1667, 0.4412], ["N", 0.5, 0.5, 0.4412], ["N", 0.6667, 0.8333, 0.4412], ["N", 0.5, 0.0, 0.4412], ["N", 0.6667, 0.3333, 0.4412], ["N", 0.8333, 0.6667, 0.4412], ["N", 0.8333, 0.1667, 0.4412], ["Ga", 0.0, 0.5, 0.3972], ["Ga", 0.1667, 0.8333, 0.3972], ["Ga", 0.0, 0.0, 0.3972], ["Ga", 0.1667, 0.3333, 0.3972], ["Ga", 0.3333, 0.6667, 0.3972], ["Ga", 0.3333, 0.1667, 0.3972], ["Ga", 0.5, 0.5, 0.3972], ["Ga", 0.6667, 0.8333, 0.3972], ["Ga", 0.5, 0.0, 0.3972], ["Ga", 0.6667, 0.3333, 0.3972], ["Ga", 0.8333, 0.6667, 0.3972], ["Ga", 0.8333, 0.1667, 0.3972], ["N", 0.1667, 0.6667, 0.3828], ["N", 0.3333, 1.0, 0.3828], ["N", 0.1667, 0.1667, 0.3828], ["N", 0.3333, 0.5, 0.3828], ["N", 0.5, 0.8333, 0.3828], ["N", 0.5, 0.3333, 0.3828], ["N", 0.6667, 0.6667, 0.3828], ["N", 0.8333, 1.0, 0.3828], ["N", 0.6667, 0.1667, 0.3828], ["N", 0.8333, 0.5, 0.3828], ["N", 0.0, 0.8333, 0.3828], ["N", 1.0, 0.3333, 0.3828], ["H", 0.3333, 1.0, 0.3599], ["H", 0.1667, 0.1667, 0.3599], ["H", 0.3333, 0.5, 0.3599], ["H", 0.5, 0.8333, 0.3599], ["H", 0.6667, 0.6667, 0.3599], ["H", 0.6667, 0.1667, 0.3599], ["H", 0.8333, 0.5, 0.3599], ["H", 0.0, 0.8333, 0.3599], ["H", 1.0, 0.3333, 0.3599], ["Ga", 0.004, 0.4972, 0.9994], ["Ga", 0.174, 0.836, 0.9986], ["Ga", 0.0061, 0.9992, 0.9973], ["Ga", 0.1672, 0.3281, 0.9987], ["Ga", 0.3355, 0.6645, 0.002], ["Ga", 0.3384, 0.1666, 0.9984], ["Ga", 0.5002, 0.4946, 0.0002], ["Ga", 0.67, 0.8323, 0.0042], ["Ga", 0.5055, 0.9977, 0.0001], ["Ga", 0.6705, 0.3335, 0.9984], ["Ga", 0.8368, 0.6656, 0.007], ["Ga", 0.8371, 0.1643, 0.9988], ["N", 0.1679, 0.6659, 0.0139], ["N", 0.3387, 0.0008, 0.0142], ["N", 0.1701, 0.1631, 0.0138], ["N", 0.3348, 0.4968, 0.0144], ["N", 0.5009, 0.8307, 0.0158], ["N", 0.5039, 0.3312, 0.0144], ["N", 0.6674, 0.661, 0.015], ["N", 0.8406, 0.9992, 0.015], ["N", 0.6707, 0.1675, 0.0134], ["N", 0.8381, 0.4986, 0.0139], ["N", 0.0046, 0.8331, 0.0139], ["N", 0.003, 0.3328, 0.0144], ["Ga", 0.1664, 0.6667, 0.0582], ["Ga", 0.3343, 0.0007, 0.0579], ["Ga", 0.1673, 0.1663, 0.0577], ["Ga", 0.3329, 0.4989, 0.0584], ["Ga", 0.4994, 0.8334, 0.0593], ["Ga", 0.5001, 0.3323, 0.0581], ["Ga", 0.6652, 0.6653, 0.0596], ["Ga", 0.8358, 0.0015, 0.0584], ["Ga", 0.6675, 0.1668, 0.0577], ["Ga", 0.8338, 0.4977, 0.0589], ["Ga", 0.0026, 0.8359, 0.0587], ["Ga", 0.0007, 0.333, 0.058], ["N", 0.0, 0.5, 0.0728], ["N", 0.1667, 0.8333, 0.0728], ["N", 0.0, 0.0, 0.0728], ["N", 0.1667, 0.3333, 0.0728], ["N", 0.3333, 0.6667, 0.0728], ["N", 0.3333, 0.1667, 0.0728], ["N", 0.5, 0.5, 0.0728], ["N", 0.6667, 0.8333, 0.0728], ["N", 0.5, 0.0, 0.0728], ["N", 0.6667, 0.3333, 0.0728], ["N", 0.8333, 0.6667, 0.0728], ["N", 0.8333, 0.1667, 0.0728], ["Ga", 0.0, 0.5, 0.1168], ["Ga", 0.1667, 0.8333, 0.1168], ["Ga", 0.0, 0.0, 0.1168], ["Ga", 0.1667, 0.3333, 0.1168], ["Ga", 0.3333, 0.6667, 0.1168], ["Ga", 0.3333, 0.1667, 0.1168], ["Ga", 0.5, 0.5, 0.1168], ["Ga", 0.6667, 0.8333, 0.1168], ["Ga", 0.5, 0.0, 0.1168], ["Ga", 0.6667, 0.3333, 0.1168], ["Ga", 0.8333, 0.6667, 0.1168], ["Ga", 0.8333, 0.1667, 0.1168], ["N", 0.1667, 0.6667, 0.1312], ["N", 0.3333, 1.0, 0.1312], ["N", 0.1667, 0.1667, 0.1312], ["N", 0.3333, 0.5, 0.1312], ["N", 0.5, 0.8333, 0.1312], ["N", 0.5, 0.3333, 0.1312], ["N", 0.6667, 0.6667, 0.1312], ["N", 0.8333, 1.0, 0.1312], ["N", 0.6667, 0.1667, 0.1312], ["N", 0.8333, 0.5, 0.1312], ["N", 0.0, 0.8333, 0.1312], ["N", 1.0, 0.3333, 0.1312], ["Ga", 0.1667, 0.6667, 0.1751], ["Ga", 0.3333, 1.0, 0.1751], ["Ga", 0.1667, 0.1667, 0.1751], ["Ga", 0.3333, 0.5, 0.1751], ["Ga", 0.5, 0.8333, 0.1751], ["Ga", 0.5, 0.3333, 0.1751], ["Ga", 0.6667, 0.6667, 0.1751], ["Ga", 0.8333, 1.0, 0.1751], ["Ga", 0.6667, 0.1667, 0.1751], ["Ga", 0.8333, 0.5, 0.1751], ["Ga", 0.0, 0.8333, 0.1751], ["Ga", 1.0, 0.3333, 0.1751], ["N", 0.0, 0.5, 0.1895], ["N", 0.1667, 0.8333, 0.1895], ["N", 0.0, 0.0, 0.1895], ["N", 0.1667, 0.3333, 0.1895], ["N", 0.3333, 0.6667, 0.1895], ["N", 0.3333, 0.1667, 0.1895], ["N", 0.5, 0.5, 0.1895], ["N", 0.6667, 0.8333, 0.1895], ["N", 0.5, 0.0, 0.1895], ["N", 0.6667, 0.3333, 0.1895], ["N", 0.8333, 0.6667, 0.1895], ["N", 0.8333, 0.1667, 0.1895], ["Ga", 0.0, 0.5, 0.2335], ["Ga", 0.1667, 0.8333, 0.2335], ["Ga", 0.0, 0.0, 0.2335], ["Ga", 0.1667, 0.3333, 0.2335], ["Ga", 0.3333, 0.6667, 0.2335], ["Ga", 0.3333, 0.1667, 0.2335], ["Ga", 0.5, 0.5, 0.2335], ["Ga", 0.6667, 0.8333, 0.2335], ["Ga", 0.5, 0.0, 0.2335], ["Ga", 0.6667, 0.3333, 0.2335], ["Ga", 0.8333, 0.6667, 0.2335], ["Ga", 0.8333, 0.1667, 0.2335], ["N", 0.1667, 0.6667, 0.2479], ["N", 0.3333, 1.0, 0.2479], ["N", 0.1667, 0.1667, 0.2479], ["N", 0.3333, 0.5, 0.2479], ["N", 0.5, 0.8333, 0.2479], ["N", 0.5, 0.3333, 0.2479], ["N", 0.6667, 0.6667, 0.2479], ["N", 0.8333, 1.0, 0.2479], ["N", 0.6667, 0.1667, 0.2479], ["N", 0.8333, 0.5, 0.2479], ["N", 0.0, 0.8333, 0.2479], ["N", 1.0, 0.3333, 0.2479], ["H", 0.3333, 1.0, 0.2709], ["H", 0.1667, 0.1667, 0.2709], ["H", 0.3333, 0.5, 0.2709], ["H", 0.5, 0.8333, 0.2709], ["H", 0.6667, 0.6667, 0.2709], ["H", 0.6667, 0.1667, 0.2709], ["H", 0.8333, 0.5, 0.2709], ["H", 0.0, 0.8333, 0.2709], ["H", 1.0, 0.3333, 0.2709], ["N", 0.8238, 0.6721, 0.6788], ["Hf", 0.6367, 0.977, 0.6992], ["N", 0.2134, 0.0148, 0.9027], ["O", 0.3529, 0.9113, 0.857], ["O", 0.6124, 0.4778, 0.8056], ["O", 0.5133, 0.3667, 0.7203], ["O", 0.0053, 0.3403, 0.7205], ["O", 0.725, 0.3185, 0.7802], ["N", 0.8144, 0.9372, 0.7236], ["O", 0.0657, 0.909, 0.7208], ["O", 0.841, 0.1247, 0.7824], ["N", 0.4809, 0.6322, 0.9085], ["N", 0.8764, 0.5869, 0.8632], ["Hf", 0.1844, 0.1728, 0.9297], ["O", 0.9181, 0.8693, 0.8886], ["Hf", 0.9296, 0.8158, 0.8455], ["O", 0.4068, 0.5345, 0.7937], ["O", 0.5044, 0.4785, 0.6713], ["Hf", 0.4565, 0.6665, 0.7543], ["O", 0.1959, 0.3659, 0.673], ["N", 0.1744, 0.3284, 0.9562], ["Hf", 0.9954, 0.3179, 0.9319], ["O", 0.1909, 0.4841, 0.91], ["O", 0.6702, 0.8301, 0.9635], ["Hf", 0.0147, 0.7176, 0.7049], ["Hf", 0.5904, 0.6742, 0.8197], ["Hf", 0.5537, 0.1985, 0.8071], ["Hf", 0.3125, 0.4812, 0.8754], ["O", 0.7768, 0.4478, 0.7231], ["N", 0.3498, 0.1686, 0.955], ["O", 0.6612, 0.8416, 0.6707], ["Ga", 0.3365, 0.4955, 0.9392], ["Ga", 0.0355, 0.5933, 0.8474], ["O", 0.8715, 0.7459, 0.8015], ["Ga", 0.3094, 0.8308, 0.7484], ["O", 0.0132, 0.4994, 0.956], ["O", 0.4762, 0.4912, 0.8493], ["Hf", 0.8197, 0.8065, 0.7575], ["O", 0.9894, 0.0085, 0.7725], ["Ga", 0.1189, 0.0584, 0.6929], ["N", 0.4211, 0.2112, 0.8396], ["Hf", 0.8724, 0.3117, 0.8077], ["O", 0.0977, 0.7928, 0.8342], ["Ga", 0.2533, 0.7421, 0.8798], ["O", 0.6446, 0.6135, 0.7477], ["O", 0.3395, 0.0026, 0.731], ["Hf", 0.6639, 0.4609, 0.8519], ["Hf", 0.0305, 0.7128, 0.7885], ["N", 0.1828, 0.8369, 0.9562], ["Hf", 0.2071, 0.5262, 0.8058], ["O", 0.6634, 0.0468, 0.8694], ["Hf", 0.8473, 0.0401, 0.8744], ["Hf", 0.8281, 0.3177, 0.6994], ["O", 0.4953, 0.8495, 0.733], ["Hf", 0.3803, 0.3429, 0.8134], ["O", 0.095, 0.0299, 0.8408], ["O", 0.9963, 0.5038, 0.6762], ["O", 0.8462, 0.3324, 0.9028], ["O", 0.8397, 0.6789, 0.9312], ["Ga", 0.835, 0.9884, 0.9444], ["O", 0.3321, 0.6577, 0.9587], ["O", 0.5067, 0.7604, 0.8425], ["O", 0.1631, 0.8447, 0.6734], ["Hf", 0.3378, 0.3433, 0.6998], ["Ga", 0.1729, 0.6679, 0.9409], ["N", 0.6476, 0.8015, 0.7813], ["Ga", 0.3486, 0.0115, 0.6888], ["O", 0.1949, 0.8894, 0.7761], ["O", 0.6809, 0.3725, 0.9577], ["N", 0.3026, 0.151, 0.6755], ["O", 0.3372, 0.5119, 0.724], ["O", 0.9252, 0.6901, 0.7496], ["Hf", 0.3726, 0.0129, 0.9323], ["N", 0.0839, 0.6817, 0.9042], ["O", 0.2139, 0.1881, 0.7921], ["Hf", 0.1811, 0.5247, 0.699], ["O", 0.3307, 0.3351, 0.9044], ["Hf", 0.5272, 0.8157, 0.9315], ["O", 0.9683, 0.9886, 0.6683], ["N", 0.4973, 0.9999, 0.6744], ["N", 0.2992, 0.6869, 0.7753], ["O", 0.6893, 0.3462, 0.6706], ["Hf", 0.025, 0.1381, 0.8123], ["Ga", 0.6639, 0.4828, 0.69], ["Hf", 0.0399, 0.848, 0.9252], ["O", 0.1621, 0.6808, 0.7231], ["N", 0.545, 0.0138, 0.8043], ["Ga", 0.6794, 0.2167, 0.8803], ["O", 0.7465, 0.1451, 0.7276], ["Ga", 0.5182, 0.9302, 0.8423], ["O", 0.8021, 0.1561, 0.6719], ["Hf", 0.5268, 0.3474, 0.9321], ["O", 0.3781, 0.8402, 0.9104], ["N", 0.0081, 0.5267, 0.8064], ["Hf", 0.2076, 0.0678, 0.7566], ["Hf", 0.9446, 0.1458, 0.7401], ["O", 0.0082, 0.17, 0.9035], ["O", 0.8444, 0.9484, 0.8349], ["N", 0.158, 0.1859, 0.7261], ["Hf", 0.6978, 0.6958, 0.9015], ["O", 0.5023, 0.972, 0.9585], ["N", 0.6511, 0.4721, 0.8978], ["Hf", 0.8665, 0.5269, 0.9081], ["O", 0.7147, 0.6856, 0.8552], ["O", 0.0654, 0.3297, 0.7893], ["Ga", 0.813, 0.8386, 0.6878], ["O", 0.9228, 0.2097, 0.8412], ["Hf", 0.6379, 0.4286, 0.7566], ["Ga", 0.6604, 0.9728, 0.7835], ["O", 0.53, 0.1746, 0.9071], ["N", 0.7192, 0.9022, 0.9089], ["O", 0.4522, 0.2535, 0.7748], ["N", 0.8556, 0.16, 0.9574], ["N", 0.0069, 0.9864, 0.9534], ["O", 0.4889, 0.4833, 0.9583], ["N", 0.7123, 0.3025, 0.8408], ["Hf", 0.2651, 0.0333, 0.8577], ["O", 0.3078, 0.6559, 0.6707], ["O", 0.2182, 0.3507, 0.8367], ["N", 0.2123, 0.5935, 0.8523]]}, "structure_after_r2scan": {"lattice_angstrom": [[9.567, 5.524, 0.0], [-9.567, 5.524, 0.0], [0.0, 0.0, 44.485]], "sites_fractional": [["Ga", 0.9989, 0.5039, 0.6315], ["Ga", 0.1632, 0.8339, 0.6325], ["Ga", 0.9964, 0.0025, 0.6277], ["Ga", 0.1696, 0.34, 0.6319], ["Ga", 0.3321, 0.6704, 0.6306], ["Ga", 0.3284, 0.1658, 0.6331], ["Ga", 0.4974, 0.4999, 0.6292], ["Ga", 0.6608, 0.8345, 0.6292], ["Ga", 0.4976, 0.0016, 0.6328], ["Ga", 0.6649, 0.3323, 0.6292], ["Ga", 0.8321, 0.672, 0.633], ["Ga", 0.8285, 0.1659, 0.6301], ["N", 0.1632, 0.6689, 0.6167], ["N", 0.3293, 0.0001, 0.6174], ["N", 0.1654, 0.1714, 0.6168], ["N", 0.3332, 0.5036, 0.6158], ["N", 0.4967, 0.8359, 0.616], ["N", 0.4959, 0.3302, 0.6163], ["N", 0.6658, 0.6687, 0.6166], ["N", 0.8289, 0.001, 0.6152], ["N", 0.6632, 0.1662, 0.6156], ["N", 0.8334, 0.5056, 0.617], ["N", 0.9979, 0.8341, 0.6166], ["N", 0.9994, 0.3356, 0.6178], ["Ga", 0.1661, 0.6673, 0.5728], ["Ga", 0.333, 0.0, 0.5734], ["Ga", 0.1677, 0.1682, 0.5727], ["Ga", 0.3332, 0.5006, 0.5723], ["Ga", 0.4993, 0.834, 0.5724], ["Ga", 0.4989, 0.3319, 0.5726], ["Ga", 0.6672, 0.667, 0.5726], ["Ga", 0.8324, 0.0003, 0.5718], ["Ga", 0.6655, 0.1659, 0.5723], ["Ga", 0.8339, 0.5015, 0.5729], ["Ga", 0.9999, 0.8323, 0.5727], ["Ga", 0.0003, 0.3338, 0.5731], ["N", 0.0, 0.5, 0.558], ["N", 0.1667, 0.8333, 0.558], ["N", 0.0, 0.0, 0.558], ["N", 0.1667, 0.3333, 0.558], ["N", 0.3333, 0.6667, 0.558], ["N", 0.3333, 0.1667, 0.558], ["N", 0.5, 0.5, 0.558], ["N", 0.6667, 0.8333, 0.558], ["N", 0.5, 0.0, 0.558], ["N", 0.6667, 0.3333, 0.558], ["N", 0.8333, 0.6667, 0.558], ["N", 0.8333, 0.1667, 0.558], ["Ga", 0.0, 0.5, 0.514], ["Ga", 0.1667, 0.8333, 0.514], ["Ga", 0.0, 0.0, 0.514], ["Ga", 0.1667, 0.3333, 0.514], ["Ga", 0.3333, 0.6667, 0.514], ["Ga", 0.3333, 0.1667, 0.514], ["Ga", 0.5, 0.5, 0.514], ["Ga", 0.6667, 0.8333, 0.514], ["Ga", 0.5, 0.0, 0.514], ["Ga", 0.6667, 0.3333, 0.514], ["Ga", 0.8333, 0.6667, 0.514], ["Ga", 0.8333, 0.1667, 0.514], ["N", 0.1667, 0.6667, 0.4996], ["N", 0.3333, 1.0, 0.4996], ["N", 0.1667, 0.1667, 0.4996], ["N", 0.3333, 0.5, 0.4996], ["N", 0.5, 0.8333, 0.4996], ["N", 0.5, 0.3333, 0.4996], ["N", 0.6667, 0.6667, 0.4996], ["N", 0.8333, 1.0, 0.4996], ["N", 0.6667, 0.1667, 0.4996], ["N", 0.8333, 0.5, 0.4996], ["N", 0.0, 0.8333, 0.4996], ["N", 1.0, 0.3333, 0.4996], ["Ga", 0.1667, 0.6667, 0.4556], ["Ga", 0.3333, 1.0, 0.4556], ["Ga", 0.1667, 0.1667, 0.4556], ["Ga", 0.3333, 0.5, 0.4556], ["Ga", 0.5, 0.8333, 0.4556], ["Ga", 0.5, 0.3333, 0.4556], ["Ga", 0.6667, 0.6667, 0.4556], ["Ga", 0.8333, 1.0, 0.4556], ["Ga", 0.6667, 0.1667, 0.4556], ["Ga", 0.8333, 0.5, 0.4556], ["Ga", 0.0, 0.8333, 0.4556], ["Ga", 1.0, 0.3333, 0.4556], ["N", 0.0, 0.5, 0.4412], ["N", 0.1667, 0.8333, 0.4412], ["N", 0.0, 0.0, 0.4412], ["N", 0.1667, 0.3333, 0.4412], ["N", 0.3333, 0.6667, 0.4412], ["N", 0.3333, 0.1667, 0.4412], ["N", 0.5, 0.5, 0.4412], ["N", 0.6667, 0.8333, 0.4412], ["N", 0.5, 0.0, 0.4412], ["N", 0.6667, 0.3333, 0.4412], ["N", 0.8333, 0.6667, 0.4412], ["N", 0.8333, 0.1667, 0.4412], ["Ga", 0.0, 0.5, 0.3972], ["Ga", 0.1667, 0.8333, 0.3972], ["Ga", 0.0, 0.0, 0.3972], ["Ga", 0.1667, 0.3333, 0.3972], ["Ga", 0.3333, 0.6667, 0.3972], ["Ga", 0.3333, 0.1667, 0.3972], ["Ga", 0.5, 0.5, 0.3972], ["Ga", 0.6667, 0.8333, 0.3972], ["Ga", 0.5, 0.0, 0.3972], ["Ga", 0.6667, 0.3333, 0.3972], ["Ga", 0.8333, 0.6667, 0.3972], ["Ga", 0.8333, 0.1667, 0.3972], ["N", 0.1667, 0.6667, 0.3828], ["N", 0.3333, 1.0, 0.3828], ["N", 0.1667, 0.1667, 0.3828], ["N", 0.3333, 0.5, 0.3828], ["N", 0.5, 0.8333, 0.3828], ["N", 0.5, 0.3333, 0.3828], ["N", 0.6667, 0.6667, 0.3828], ["N", 0.8333, 1.0, 0.3828], ["N", 0.6667, 0.1667, 0.3828], ["N", 0.8333, 0.5, 0.3828], ["N", 0.0, 0.8333, 0.3828], ["N", 1.0, 0.3333, 0.3828], ["H", 0.3333, 1.0, 0.3599], ["H", 0.1667, 0.1667, 0.3599], ["H", 0.3333, 0.5, 0.3599], ["H", 0.5, 0.8333, 0.3599], ["H", 0.6667, 0.6667, 0.3599], ["H", 0.6667, 0.1667, 0.3599], ["H", 0.8333, 0.5, 0.3599], ["H", 0.0, 0.8333, 0.3599], ["H", 1.0, 0.3333, 0.3599], ["Ga", 0.0036, 0.4974, 0.9992], ["Ga", 0.1739, 0.8359, 0.9995], ["Ga", 0.0035, 0.9997, 0.9975], ["Ga", 0.1675, 0.3287, 0.9981], ["Ga", 0.3347, 0.6651, 0.0015], ["Ga", 0.3378, 0.1679, 0.9981], ["Ga", 0.4996, 0.495, 0.9999], ["Ga", 0.6679, 0.8319, 0.0029], ["Ga", 0.5051, 0.9975, 0.9998], ["Ga", 0.6688, 0.3324, 0.9984], ["Ga", 0.8359, 0.6659, 0.0054], ["Ga", 0.8365, 0.1646, 0.9986], ["N", 0.1674, 0.665, 0.0142], ["N", 0.3395, 0.0023, 0.0142], ["N", 0.1692, 0.1637, 0.0138], ["N", 0.3349, 0.498, 0.0142], ["N", 0.5, 0.8305, 0.0155], ["N", 0.5038, 0.3325, 0.0144], ["N", 0.6671, 0.6617, 0.0145], ["N", 0.8376, 0.9981, 0.0149], ["N", 0.6699, 0.1672, 0.0134], ["N", 0.8372, 0.4988, 0.0135], ["N", 0.0034, 0.833, 0.0139], ["N", 0.0031, 0.3332, 0.0142], ["Ga", 0.1664, 0.6664, 0.0582], ["Ga", 0.3347, 0.0013, 0.0578], ["Ga", 0.1672, 0.1664, 0.0575], ["Ga", 0.3328, 0.4989, 0.0581], ["Ga", 0.4994, 0.8335, 0.059], ["Ga", 0.5, 0.3324, 0.058], ["Ga", 0.6654, 0.6655, 0.0591], ["Ga", 0.8352, 0.0011, 0.0582], ["Ga", 0.6672, 0.1667, 0.0576], ["Ga", 0.8337, 0.4981, 0.0585], ["Ga", 0.0019, 0.8355, 0.0585], ["Ga", 0.0007, 0.333, 0.0577], ["N", 0.0, 0.5, 0.0728], ["N", 0.1667, 0.8333, 0.0728], ["N", 0.0, 0.0, 0.0728], ["N", 0.1667, 0.3333, 0.0728], ["N", 0.3333, 0.6667, 0.0728], ["N", 0.3333, 0.1667, 0.0728], ["N", 0.5, 0.5, 0.0728], ["N", 0.6667, 0.8333, 0.0728], ["N", 0.5, 0.0, 0.0728], ["N", 0.6667, 0.3333, 0.0728], ["N", 0.8333, 0.6667, 0.0728], ["N", 0.8333, 0.1667, 0.0728], ["Ga", 0.0, 0.5, 0.1168], ["Ga", 0.1667, 0.8333, 0.1168], ["Ga", 0.0, 0.0, 0.1168], ["Ga", 0.1667, 0.3333, 0.1168], ["Ga", 0.3333, 0.6667, 0.1168], ["Ga", 0.3333, 0.1667, 0.1168], ["Ga", 0.5, 0.5, 0.1168], ["Ga", 0.6667, 0.8333, 0.1168], ["Ga", 0.5, 0.0, 0.1168], ["Ga", 0.6667, 0.3333, 0.1168], ["Ga", 0.8333, 0.6667, 0.1168], ["Ga", 0.8333, 0.1667, 0.1168], ["N", 0.1667, 0.6667, 0.1312], ["N", 0.3333, 1.0, 0.1312], ["N", 0.1667, 0.1667, 0.1312], ["N", 0.3333, 0.5, 0.1312], ["N", 0.5, 0.8333, 0.1312], ["N", 0.5, 0.3333, 0.1312], ["N", 0.6667, 0.6667, 0.1312], ["N", 0.8333, 1.0, 0.1312], ["N", 0.6667, 0.1667, 0.1312], ["N", 0.8333, 0.5, 0.1312], ["N", 0.0, 0.8333, 0.1312], ["N", 1.0, 0.3333, 0.1312], ["Ga", 0.1667, 0.6667, 0.1751], ["Ga", 0.3333, 1.0, 0.1751], ["Ga", 0.1667, 0.1667, 0.1751], ["Ga", 0.3333, 0.5, 0.1751], ["Ga", 0.5, 0.8333, 0.1751], ["Ga", 0.5, 0.3333, 0.1751], ["Ga", 0.6667, 0.6667, 0.1751], ["Ga", 0.8333, 1.0, 0.1751], ["Ga", 0.6667, 0.1667, 0.1751], ["Ga", 0.8333, 0.5, 0.1751], ["Ga", 0.0, 0.8333, 0.1751], ["Ga", 1.0, 0.3333, 0.1751], ["N", 0.0, 0.5, 0.1895], ["N", 0.1667, 0.8333, 0.1895], ["N", 0.0, 0.0, 0.1895], ["N", 0.1667, 0.3333, 0.1895], ["N", 0.3333, 0.6667, 0.1895], ["N", 0.3333, 0.1667, 0.1895], ["N", 0.5, 0.5, 0.1895], ["N", 0.6667, 0.8333, 0.1895], ["N", 0.5, 0.0, 0.1895], ["N", 0.6667, 0.3333, 0.1895], ["N", 0.8333, 0.6667, 0.1895], ["N", 0.8333, 0.1667, 0.1895], ["Ga", 0.0, 0.5, 0.2335], ["Ga", 0.1667, 0.8333, 0.2335], ["Ga", 0.0, 0.0, 0.2335], ["Ga", 0.1667, 0.3333, 0.2335], ["Ga", 0.3333, 0.6667, 0.2335], ["Ga", 0.3333, 0.1667, 0.2335], ["Ga", 0.5, 0.5, 0.2335], ["Ga", 0.6667, 0.8333, 0.2335], ["Ga", 0.5, 0.0, 0.2335], ["Ga", 0.6667, 0.3333, 0.2335], ["Ga", 0.8333, 0.6667, 0.2335], ["Ga", 0.8333, 0.1667, 0.2335], ["N", 0.1667, 0.6667, 0.2479], ["N", 0.3333, 1.0, 0.2479], ["N", 0.1667, 0.1667, 0.2479], ["N", 0.3333, 0.5, 0.2479], ["N", 0.5, 0.8333, 0.2479], ["N", 0.5, 0.3333, 0.2479], ["N", 0.6667, 0.6667, 0.2479], ["N", 0.8333, 1.0, 0.2479], ["N", 0.6667, 0.1667, 0.2479], ["N", 0.8333, 0.5, 0.2479], ["N", 0.0, 0.8333, 0.2479], ["N", 1.0, 0.3333, 0.2479], ["H", 0.3333, 1.0, 0.2709], ["H", 0.1667, 0.1667, 0.2709], ["H", 0.3333, 0.5, 0.2709], ["H", 0.5, 0.8333, 0.2709], ["H", 0.6667, 0.6667, 0.2709], ["H", 0.6667, 0.1667, 0.2709], ["H", 0.8333, 0.5, 0.2709], ["H", 0.0, 0.8333, 0.2709], ["H", 1.0, 0.3333, 0.2709], ["N", 0.823, 0.6802, 0.6779], ["Hf", 0.645, 0.9905, 0.6993], ["N", 0.2049, 0.0082, 0.9069], ["O", 0.3502, 0.9496, 0.8572], ["O", 0.6351, 0.5168, 0.8048], ["O", 0.5362, 0.3886, 0.7196], ["O", 0.0111, 0.3482, 0.7204], ["O", 0.7347, 0.339, 0.7782], ["N", 0.8199, 0.9527, 0.7249], ["O", 0.0473, 0.8992, 0.7226], ["O", 0.8214, 0.1279, 0.7803], ["N", 0.4739, 0.627, 0.9083], ["N", 0.8741, 0.5769, 0.8631], ["Hf", 0.1782, 0.1692, 0.9295], ["O", 0.9184, 0.8557, 0.8923], ["Hf", 0.9503, 0.8306, 0.8489], ["O", 0.4155, 0.5524, 0.7931], ["O", 0.5021, 0.4787, 0.6702], ["Hf", 0.4683, 0.6767, 0.7546], ["O", 0.2029, 0.3693, 0.6736], ["N", 0.1765, 0.3304, 0.9556], ["Hf", 0.9906, 0.3189, 0.9315], ["O", 0.1846, 0.4696, 0.9087], ["O", 0.664, 0.8284, 0.9622], ["Hf", 0.9957, 0.704, 0.708], ["Hf", 0.6003, 0.6978, 0.8218], ["Hf", 0.5611, 0.2171, 0.8039], ["Hf", 0.3091, 0.4853, 0.8739], ["O", 0.808, 0.481, 0.7198], ["N", 0.349, 0.1727, 0.9551], ["O", 0.6663, 0.8508, 0.6713], ["Ga", 0.3339, 0.5019, 0.9393], ["Ga", 0.0305, 0.5767, 0.8476], ["O", 0.884, 0.7741, 0.8047], ["Ga", 0.2943, 0.8288, 0.7507], ["O", 0.0139, 0.4994, 0.956], ["O", 0.4777, 0.5113, 0.8479], ["Hf", 0.8204, 0.8239, 0.7604], ["O", 0.9932, 0.0254, 0.7747], ["Ga", 0.1201, 0.0581, 0.6944], ["N", 0.4574, 0.2603, 0.8386], ["Hf", 0.8707, 0.3088, 0.806], ["O", 0.0914, 0.7741, 0.8349], ["Ga", 0.2472, 0.7668, 0.8764], ["O", 0.643, 0.6364, 0.7457], ["O", 0.3289, 0.9994, 0.7321], ["Hf", 0.6606, 0.4685, 0.85], ["Hf", 0.0179, 0.7083, 0.7917], ["N", 0.186, 0.8369, 0.9575], ["Hf", 0.2076, 0.5304, 0.8042], ["O", 0.6558, 0.0571, 0.8676], ["Hf", 0.8384, 0.0558, 0.8738], ["Hf", 0.8346, 0.3275, 0.6986], ["O", 0.5196, 0.8787, 0.7376], ["Hf", 0.3943, 0.3655, 0.8099], ["O", 0.1259, 0.0457, 0.8453], ["O", 0.0024, 0.5026, 0.6748], ["O", 0.8381, 0.329, 0.9024], ["O", 0.8353, 0.67, 0.9342], ["Ga", 0.8303, 0.9889, 0.9434], ["O", 0.3292, 0.6593, 0.9583], ["O", 0.5159, 0.789, 0.8428], ["O", 0.1539, 0.8406, 0.675], ["Hf", 0.3457, 0.349, 0.701], ["Ga", 0.1722, 0.6709, 0.9401], ["N", 0.6521, 0.8179, 0.7831], ["Ga", 0.3413, 0.0039, 0.6898], ["O", 0.1765, 0.877, 0.7757], ["O", 0.6732, 0.361, 0.9574], ["N", 0.3037, 0.1513, 0.6765], ["O", 0.3436, 0.5193, 0.724], ["O", 0.8971, 0.6785, 0.7538], ["Hf", 0.365, 0.0094, 0.9338], ["N", 0.0839, 0.6835, 0.9041], ["O", 0.2301, 0.185, 0.7939], ["Hf", 0.1858, 0.5293, 0.6994], ["O", 0.3113, 0.2933, 0.8954], ["Hf", 0.5241, 0.8188, 0.9289], ["O", 0.9722, 0.9954, 0.6691], ["N", 0.4943, 0.9989, 0.6752], ["N", 0.3021, 0.6914, 0.7745], ["O", 0.6913, 0.3516, 0.6703], ["Hf", 0.0476, 0.151, 0.8159], ["Ga", 0.6671, 0.4927, 0.6881], ["Hf", 0.0338, 0.8446, 0.9281], ["O", 0.1539, 0.6787, 0.7236], ["N", 0.5279, 0.0222, 0.8008], ["Ga", 0.6731, 0.2268, 0.8777], ["O", 0.7473, 0.1617, 0.7267], ["Ga", 0.5057, 0.9473, 0.8395], ["O", 0.8034, 0.162, 0.6713], ["Hf", 0.5266, 0.3493, 0.9321], ["O", 0.3751, 0.8454, 0.9085], ["N", 0.0114, 0.5219, 0.8054], ["Hf", 0.1931, 0.0616, 0.7575], ["Hf", 0.9507, 0.1636, 0.743], ["O", 0.9981, 0.1681, 0.9038], ["O", 0.873, 0.9691, 0.8384], ["N", 0.1643, 0.1883, 0.7271], ["Hf", 0.7005, 0.6958, 0.9026], ["O", 0.5021, 0.9729, 0.9583], ["N", 0.6488, 0.4772, 0.8974], ["Hf", 0.8649, 0.527, 0.9073], ["O", 0.7248, 0.6989, 0.8566], ["O", 0.0662, 0.3196, 0.7864], ["Ga", 0.8181, 0.8494, 0.6895], ["O", 0.9307, 0.2225, 0.8408], ["Hf", 0.6658, 0.4652, 0.7558], ["Ga", 0.6358, 0.9777, 0.776], ["O", 0.507, 0.1751, 0.9024], ["N", 0.7167, 0.9047, 0.9075], ["O", 0.4758, 0.2976, 0.7741], ["N", 0.8546, 0.1609, 0.9573], ["N", 0.0013, 0.9875, 0.9541], ["O", 0.4864, 0.4817, 0.958], ["N", 0.7194, 0.3107, 0.838], ["Hf", 0.3079, 0.1105, 0.8671], ["O", 0.3118, 0.6612, 0.671], ["O", 0.2201, 0.3556, 0.834], ["N", 0.2198, 0.6048, 0.8517]]}, "definitions": "The barrier for holes is the channel's valence edge less the insulator's, and that for electrons is the insulator's conduction edge less the channel's. By our own rule, the glass's valence edge passes over one filled level for every 20 anions, which in oxides usually puts it 0.2 to 0.7 eV under the highest, and with nitrogen can put it further. Its conduction edge passes over up to as many empty levels that are spread over fewer than ten atoms.", "run_times": ["r²SCAN and HSE06 on the channel's crystal (4 atoms): 11 s on 16 vCPUs (Intel Xeon).", "melt, quench and vibrations of the glass with PET-MAD, 6 runs (107 atoms): 1,888 to 2,049 s each on 4 vCPUs (AMD EPYC).", "r²SCAN relaxation of the glass in the DFT code, 6 runs (107 atoms): 468 to 764 s each on 16 vCPUs (Intel Xeon).", "levels of the glass in the DFT code, once with HSE06 and twice with dielectric-dependent PBE0, 6 runs (107 atoms): 777 to 1,648 s each on 16 vCPUs (Intel Xeon).", "melt and quench of the insulator on the channel with PET-MAD, 10 runs (288 atoms): 1,226 to 1,923 s each on 16 vCPUs (AMD EPYC, Intel Xeon).", "r²SCAN relaxation of the stack in the DFT code, 10 runs (378 atoms): 568 to 1,302 s each on 16 vCPUs (Intel Xeon)."]}